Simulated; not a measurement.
{"formula": "Y4Ni3Ga16", "space_group": "P4/mmm", "property": "orbital make-up of the electronic states", "method": {"name": "r²SCAN, with Löwdin's projections of the states", "program": "our DFT code", "known_error": "In our tests on 61 crystals, our DFT code and VASP agreed within 0.05 eV on a centre and 1 point on a share nine times in ten, but another choice of orbitals often changes a share by 10 to 60% of itself, and typically moves a centre by 0.1 eV, or by 0.3 for an early metal's d and 0.7 for a metal's p."}, "notes": ["Our DFT code projects the states on free atoms' orbitals, made orthogonal by Löwdin's method, and our own script averages over energy, so counts and shares are approximate.", "A shell's centre is the mean energy of the middle 80% of its filled states, over all its element's atoms, and its marks are the means around their 10% and 90% points. Its count includes its share of the bonds, so a formally empty shell has one too.", "Energies are from the Fermi level, and states are counted down to −12 eV, or −17 for Y 4d, Ga 4s and Ga 4p. A shell may have gaps between its marks, so its centre is a mean and needn't be a level. Weight in a distant band can pull a mark far out, and the centre too.", "Densities of states are of both spins, and are converged to about 5%, except beside narrow peaks and in dips. Those at the Fermi level are averaged over about 0.1 eV, so beside a steep edge they take in its tail.", "The rest of the states lies in shells that aren't named, such as most elements' outer s, or in no orbital, as between the atoms. Most metals' empty p shells aren't projected on, so their neighbours' counts and shares take in part of that weight.", "The d shell of Y is wide enough to take in part of the neighbours' states, so its weight in the filled states and at the Fermi level can be too high."], "structure": {"cell": {"a": 6.024, "c": 10.949}, "sites": [["Y", "4i", 0, 0.5, 0.1928], ["Ni", "1a", 0, 0, 0], ["Ni", "2e", 0, 0.5, 0.5], ["Ga", "2g", 0, 0, 0.2263], ["Ga", "2h", 0.5, 0.5, 0.1985], ["Ga", "4j", 0.283, 0.283, 0], ["Ga", "8r", 0.2539, 0.2539, 0.3828]], "relaxed_in": "r²SCAN", "starting_structure": "a calculated one from the Alexandria database"}, "values": {"filled_shells": {"Y 4d": {"electrons_per_atom": 2.4, "centre_eV": -3.11, "lower_mark_eV": -7.3, "upper_mark_eV": -0.8}, "Ni 3d": {"electrons_per_atom": 8.8, "centre_eV": -2.61, "lower_mark_eV": -3.8, "upper_mark_eV": -1.6}, "Ga 4s": {"electrons_per_atom": 1.1, "centre_eV": -6.82, "lower_mark_eV": -10.1, "upper_mark_eV": -2.9}, "Ga 4p": {"electrons_per_atom": 2.1, "centre_eV": -3.81, "lower_mark_eV": -8.5, "upper_mark_eV": -1.1}}, "states_at_the_fermi_level_per_eV_per_atom": 0.3, "mean_states_per_eV_per_atom_in_ranges_from_the_fermi_level": {"−1.5 to 0 eV": 0.31, "−0.3 to 0 eV": 0.23, "0 to 0.3 eV": 0.35, "0 to 1.5 eV": 0.38}, "shares_at_the_fermi_level_percent": {"Ga 4p": 41, "Y 4d": 19, "Ga 4s": 19, "Ni 3d": 18, "the rest": 4}, "states_at_the_fermi_level_per_eV_per_atom_of_its_element": {"Y 4d": 0.32, "Ni 3d": 0.41, "Ga 4s": 0.079, "Ga 4p": 0.17}}, "ground_state": {"method": "r²SCAN", "program": "our DFT code", "energy_above_hull_meV_per_atom": 17, "magnetic_order": "none"}, "notes_on_the_results": {"notes": ["Within 1.5 eV of the Fermi level the density of states, per eV and atom and averaged over about 0.1 eV, is highest (0.54) at the lower end of that range. Within 1.5 eV of the Fermi level it is lowest (0.22) at −0.50 eV."]}, "run_times": {"this_property": ["Our DFT code, r²SCAN single point with density of states (23 atoms, 144 k-points, 726-point k-mesh for the density of states): 87 s on 16 vCPUs (Intel Xeon)."]}}